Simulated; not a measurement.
{"material": "amorphous Sb₄₂Ge₂₂Se₃₆", "family": "infrared chalcogenide glasses", "design": {"base": "Sb", "second": "Se", "second_percent": 36, "third": "Ge", "third_percent": 22, "fourth": null, "fourth_percent": 0}, "nominal_atomic_percent": {"Ge": 22.0, "Sb": 42.0, "Se": 36.0}, "method": "One cell of this glass, which learned potentials quenched from the melt and DFT then relaxed. One cell's values scatter about the glass's. The melts were cooled under a load, which was chosen to bring six trial glasses near their measured densities. So fast a quench leaves more disorder than a real glass has, and the composition may really crystallise or unmix. VASP then calculated the cells in r²SCAN+rVV10 at one k-point, without spin. A cell counts as relaxed if no force is over 0.15 eV/Å. A learned potential proposes how the ions follow a strain or a field, and directions in which it slides are pinned. That can leave one cell's modulus a fifth too high. The moduli are Voigt's averages, an upper bound. Neighbours are counted within 0.4 Å of the sum of their covalent radii but not across four-membered rings, and their means are over the atoms. The mean bond length averages each kind of bond's median. The formation energy is from the elements' crystals and molecules, whose runs had their own cutoff and k-meshes, with no correction. The electrons' responses are plain r²SCAN's. The spectrum is of independent electrons on a finer mesh, with the empty bands raised by HSE06's shift. Tauc's line is fitted where α is 100,000 to 400,000 per cm. The index is at 1550 nm, from that spectrum alone. The index leaves out the defects' absorption, below the Tauc gap or under 0.25 eV in r²SCAN. A nearly gapless cell's index can be a fifth from the others'.", "check_against_measurements": {"summary": "Against measurements on chalcogenide films and glasses, this method's mean error, and its root-mean-square error in a change, were: density 3% low and 4% (32 cases, and 1 with no value); Young's modulus 14% low and 20% (32 cases); index 7% high and 11% (18 cases); dielectric constant κ 4% high and 24% (8 cases, and 2 with no value); Tauc gap 22% low and 29% (27 cases). Over amorphous materials of all sorts, they were 1% high and 2% for 50 bond lengths, and 1% high and 13% for 53 coordination numbers. Between like materials the Tauc gap did no better than predicting no change. There were too few cases to judge dielectric constant κ. No formation energy or thermal conductivity was compared.", "properties": {"density": {"bar": "met", "least_change_taken_as_resolved": "10%"}, "Young's modulus": {"bar": "missed, with an error in a change of 20%, against a bar of 13% and 44% for predicting no change", "least_change_taken_as_resolved": "22%"}, "refractive index": {"bar": "missed, with an error in a change of 11%, against a bar of 3.5% and 22% for predicting no change", "least_change_taken_as_resolved": "13%"}, "mean bond length": {"bar": "missed, with an error in a change of 2.7% among films, against a bar of 2% and 22% for predicting no change", "least_change_taken_as_resolved": "4%"}, "mean coordination number": {"bar": "missed, with an error in a change of 13% (15% among films), against a bar of 10% and 69% for predicting no change", "least_change_taken_as_resolved": "17%"}}, "failed": {"Tauc gap, between like materials": "an error in a change of 29%, against a bar of 9% and 24% for predicting no change"}}, "atoms_in_the_cell": {"Ge": 22, "Sb": 42, "Se": 36}, "density_g_per_cm3": 5.396, "youngs_modulus_gpa": 30.07, "mean_coordination": 2.96, "mean_bond_length_angstrom": 2.662, "formation_energy_ev_per_atom": -0.048, "bulk_modulus_gpa": 23.613, "shear_modulus_gpa": 11.675, "failures": [], "structure_from_the_learned_potential": {"cubic_cell_side_angstrom": 14.224, "positions_angstrom": {"Ge": [[5.295, 7.216, 9.724], [3.743, 4.003, 11.719], [0.308, 4.551, 12.903], [13.645, 0.619, 13.866], [5.499, 10.295, 13.009], [11.133, 10.564, 7.424], [2.248, 1.627, 6.981], [3.268, 12.037, 10.566], [10.983, 2.133, 2.429], [4.065, 12.708, 4.746], [5.958, 9.478, 10.629], [12.05, 5.444, 10.461], [8.033, 1.116, 8.929], [1.519, 2.768, 11.628], [12.373, 3.878, 13.889], [6.262, 13.705, 5.366], [2.094, 14.119, 5.218], [0.32, 0.448, 9.867], [14.045, 11.122, 11.815], [2.966, 3.326, 0.954], [2.035, 8.653, 13.228], [8.692, 9.027, 0.097]], "Sb": [[1.716, 5.671, 0.647], [8.553, 3.701, 12.108], [5.351, 0.156, 1.675], [13.869, 5.546, 2.658], [7.75, 5.69, 5.869], [3.885, 2.22, 3.227], [7.051, 8.804, 6.365], [1.834, 4.712, 4.898], [0.264, 8.551, 7.308], [11.452, 6.011, 0.979], [6.697, 6.177, 1.081], [10.906, 9.446, 12.734], [9.237, 11.894, 8.736], [13.093, 8.738, 0.373], [8.04, 2.881, 5.099], [0.376, 11.967, 5.059], [9.97, 8.985, 5.595], [9.333, 3.44, 9.324], [11.476, 6.784, 8.184], [7.658, 11.615, 6.342], [1.805, 7.215, 9.442], [1.768, 11.074, 7.398], [12.513, 9.27, 9.261], [8.586, 7.848, 2.525], [9.772, 4.515, 2.835], [8.984, 7.005, 9.651], [7.18, 13.554, 10.787], [12.429, 12.813, 6.704], [10.997, 12.672, 1.21], [11.003, 2.093, 12.437], [13.828, 4.641, 6.804], [3.508, 4.04, 7.226], [6.229, 1.629, 6.984], [10.705, 2.433, 6.179], [12.171, 2.872, 9.858], [10.126, 6.164, 12.154], [6.879, 5.278, 8.677], [6.307, 9.311, 3.615], [4.921, 0.813, 11.607], [4.45, 7.076, 3.186], [0.826, 8.184, 2.897], [13.071, 9.367, 4.553]], "Se": [[7.232, 0.958, 12.832], [0.691, 10.628, 14.169], [7.438, 11.06, 14.169], [2.132, 9.826, 10.978], [7.387, 14.19, 3.33], [11.742, 4.608, 5.06], [9.405, 11.291, 4.453], [9.94, 0.086, 7.927], [7.972, 3.906, 1.001], [5.256, 3.06, 10.154], [7.36, 7.4, 13.084], [13.613, 12.437, 8.978], [13.918, 6.489, 11.602], [11.338, 0.721, 4.278], [2.654, 0.316, 8.925], [8.369, 9.464, 10.349], [4.908, 3.689, 13.832], [4.055, 12.297, 2.417], [11.725, 9.842, 2.28], [11.161, 12.092, 12.874], [5.635, 5.137, 4.425], [5.289, 11.185, 9.175], [13.189, 2.61, 1.539], [1.929, 1.536, 13.852], [3.976, 6.428, 11.589], [3.865, 7.647, 7.888], [4.273, 12.312, 12.869], [2.36, 7.317, 4.985], [1.633, 4.541, 8.981], [0.88, 13.361, 11.979], [3.785, 10.539, 5.65], [9.84, 0.875, 0.787], [4.168, 8.955, 0.217], [14.085, 2.03, 6.834], [13.479, 13.289, 1.554], [1.595, 1.073, 3.234]]}}, "structure_relaxed_by_dft": {"cubic_cell_side_angstrom": 14.326, "positions_angstrom": {"Ge": [[5.329, 7.336, 9.891], [3.726, 4.047, 11.793], [0.307, 4.573, 12.947], [13.696, 0.632, 13.889], [5.511, 10.418, 13.165], [11.214, 10.58, 7.416], [2.324, 1.653, 7.011], [3.301, 12.244, 10.777], [11.052, 2.112, 2.393], [3.987, 12.874, 4.84], [5.958, 9.618, 10.789], [12.175, 5.486, 10.433], [8.177, 1.1, 8.975], [1.515, 2.749, 11.681], [12.458, 3.922, 13.951], [6.224, 13.826, 5.537], [1.893, 14.165, 5.343], [0.312, 0.391, 9.85], [14.284, 11.086, 11.883], [2.917, 3.295, 0.933], [2.087, 8.689, 13.372], [8.787, 9.134, 0.005]], "Sb": [[1.717, 5.675, 0.608], [8.69, 3.827, 12.081], [5.462, 0.197, 1.797], [13.988, 5.586, 2.644], [7.676, 5.672, 6.201], [3.803, 2.209, 3.253], [7.113, 8.784, 6.342], [1.9, 4.746, 4.966], [0.445, 8.56, 7.296], [11.579, 6.039, 1.011], [6.712, 6.215, 0.95], [11.04, 9.633, 12.755], [9.344, 11.955, 8.783], [13.115, 8.887, 0.408], [8.161, 2.946, 5.194], [0.27, 11.738, 4.962], [9.948, 9.12, 5.519], [9.505, 3.444, 9.317], [11.641, 6.802, 8.124], [7.575, 11.667, 6.526], [1.874, 7.3, 9.533], [1.781, 11.169, 7.358], [12.704, 9.254, 9.196], [8.608, 7.868, 2.427], [9.859, 4.502, 2.792], [9.163, 7.256, 9.644], [7.363, 13.691, 10.948], [12.531, 12.818, 6.643], [11.014, 12.769, 1.196], [11.055, 2.148, 12.506], [13.959, 4.733, 6.818], [3.52, 4.128, 7.355], [6.364, 1.756, 7.065], [10.883, 2.449, 6.203], [12.293, 2.835, 9.983], [10.255, 6.296, 12.105], [7.012, 5.381, 9.094], [6.352, 9.332, 3.591], [4.987, 0.777, 11.608], [4.564, 7.036, 3.252], [0.881, 8.216, 2.891], [13.15, 9.116, 4.664]], "Se": [[7.221, 1.069, 12.92], [0.704, 10.697, 14.296], [7.48, 11.153, 14.293], [2.288, 9.941, 11.143], [7.431, 14.276, 3.513], [11.847, 4.648, 5.085], [9.301, 11.483, 4.569], [9.928, 14.309, 7.749], [8.012, 3.934, 1.001], [5.158, 3.05, 10.128], [7.472, 7.476, 13.103], [13.64, 12.493, 8.965], [14.013, 6.542, 11.674], [11.501, 0.762, 4.28], [2.698, 0.312, 8.991], [8.408, 9.614, 10.576], [4.868, 3.644, 13.905], [4.169, 12.436, 2.497], [11.834, 9.947, 2.399], [11.1, 12.253, 12.941], [5.566, 5.149, 4.715], [5.273, 11.335, 9.339], [13.26, 2.587, 1.482], [1.917, 1.488, 13.904], [4.029, 6.47, 11.754], [3.952, 7.713, 7.989], [4.34, 12.476, 13.083], [2.412, 7.382, 4.967], [1.584, 4.657, 9.063], [0.821, 13.403, 12.0], [3.834, 10.635, 5.686], [9.794, 0.821, 0.852], [4.25, 9.004, 0.272], [14.211, 2.115, 6.879], [13.493, 13.395, 1.479], [1.563, 0.98, 3.248]]}}, "run_times": ["melt and quench on a learned NEP in LAMMPS, and an anneal on PET-MAD-S 1.6, 6 runs (100 atoms): 1,089 to 1,386 s each on 4 vCPUs (AMD EPYC, Intel Xeon).", "r²SCAN+rVV10 relaxation in VASP, 6 runs (100 atoms): 462 to 1,206 s each on 16 vCPUs (AMD EPYC, Intel Xeon).", "r²SCAN response to a field in VASP (100 atoms): 6,659 s on 16 vCPUs (Intel Xeon).", "r²SCAN+rVV10 elastic constants in VASP, 6 runs (100 atoms): 709 to 1,329 s each on 16 vCPUs (AMD EPYC, Intel Xeon).", "HSE06 levels in VASP, 4 runs (100 atoms): 132 to 287 s each on 16 vCPUs (AMD EPYC, Intel Xeon).", "r²SCAN optical spectrum in VASP, 4 runs (100 atoms): 482 to 905 s each on 16 vCPUs (AMD EPYC, Intel Xeon).", "r²SCAN response to a field in VASP, with no result, 3 runs: 70 to 108 s each on 16 vCPUs (AMD EPYC)."]}